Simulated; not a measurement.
{"formula": "La5C2I9", "space_group": "P-1", "property": "orbital make-up of the electronic states", "method": {"name": "r²SCAN+rVV10, with Löwdin's projections of the states", "program": "our DFT code", "known_error": "In our tests on 61 crystals, our DFT code and VASP agreed within 0.05 eV on a centre and 1 point on a share nine times in ten, but another choice of orbitals often changes a share by 10 to 60% of itself, and typically moves a centre by 0.1 eV, or by 0.3 for an early metal's d and 0.7 for a metal's p."}, "notes": ["Our DFT code projects the states on free atoms' orbitals, made orthogonal by Löwdin's method, and our own script averages over energy, so counts and shares are approximate.", "A shell's centre is the mean energy of the middle 80% of its filled states, over all its element's atoms, and its marks are the means around their 10% and 90% points. Its count includes its share of the bonds, so a formally empty shell has one too.", "Energies are from the valence-band top, and states are counted down to −12 eV, or −17 for La 5d, C 2p and I 5p. A shell may have gaps between its marks, so its centre is a mean and needn't be a level. Weight in a distant band can pull a mark far out, and the centre too.", "The shares of the highest filled and the lowest empty state are means over any states that are degenerate with them. Those within 0.3 eV can differ, since a flatter band nearby can outweigh that state.", "The rest of the states lies in shells that aren't named, such as most elements' outer s, or in no orbital, as between the atoms. Most metals' empty p shells aren't projected on, so their neighbours' counts and shares take in part of that weight.", "The d shell of La is wide enough to take in part of the neighbours' states, so its weight in the filled states can be too high.", "The f shell of La is empty in the free atom, so its count is mixed in from other states, and its weight in the filled states depends much on the projection.", "r²SCAN puts the empty f levels of La too low, so their share of the lowest empty states can be too high.", "These states are calculated without spin–orbit coupling, which would split I 5p.", "The remaining notes are on the crystal's structure and ground state.", "The gap of a halide in r²SCAN+rVV10 is typically 25 to 35% too narrow, by our tests."], "values": {"filled_shells": {"La 5d": {"electrons_per_atom": 1.8, "centre_eV": null, "lower_mark_eV": null, "upper_mark_eV": -0.3}, "La 4f": {"electrons_per_atom": 0.2, "centre_eV": -1.93, "lower_mark_eV": -4.2, "upper_mark_eV": -0.1}, "C 2p": {"electrons_per_atom": 3.0, "centre_eV": -2.6, "lower_mark_eV": null, "upper_mark_eV": -0.2}, "I 5p": {"electrons_per_atom": 5.3, "centre_eV": -3.23, "lower_mark_eV": -4.5, "upper_mark_eV": -2.1}}, "shares_within_0.3_eV_of_the_valence_band_top_percent": {"La 5d": 43, "C 2p": 34, "La 4f": 10, "I 5p": 10, "the rest": 3}, "shares_within_0.3_eV_of_the_conduction_band_bottom_percent": {"La 5d": 62, "La 4f": 25, "I 5p": 4, "C 2p": 1, "the rest": 8}, "shares_of_the_highest_filled_state_percent": {"La 5d": 39, "C 2p": 35, "La 4f": 12, "I 5p": 11, "the rest": 2}, "shares_of_the_lowest_empty_state_percent": {"La 5d": 69, "La 4f": 15, "I 5p": 5, "C 2p": 1, "the rest": 10}}, "structure": {"cell": {"a": 8.065, "b": 10.125, "c": 14.414, "alpha": 79.14, "beta": 80.71, "gamma": 85.02}, "sites": [["La", "2i", 0.0498, 0.4663, 0.3259], ["La", "2i", 0.1593, 0.0335, 0.8029], ["La", "2i", 0.1798, 0.6444, 0.8613], ["La", "2i", 0.2228, 0.1359, 0.2365], ["La", "2i", 0.2391, 0.8403, 0.5794], ["C", "2i", 0.0424, 0.7235, 0.717], ["C", "2i", 0.0938, 0.8461, 0.742], ["I", "2i", 0.0936, 0.1519, 0.0243], ["I", "2i", 0.1166, 0.1611, 0.5035], ["I", "2i", 0.1971, 0.8131, 0.2256], ["I", "2i", 0.2038, 0.4923, 0.0884], ["I", "2i", 0.2543, 0.557, 0.4969], ["I", "2i", 0.2574, 0.3599, 0.7723], ["I", "2i", 0.4258, 0.8502, 0.9271], ["I", "2i", 0.4607, 0.3452, 0.3016], ["I", "2i", 0.4955, 0.0562, 0.6345]], "relaxed_in": "r²SCAN+rVV10", "starting_structure": "a calculated one from the Materials Project"}, "ground_state": {"method": "r²SCAN+rVV10", "program": "our DFT code", "energy_above_hull_meV_per_atom": 0, "magnetic_order": "none"}, "notes_on_the_results": {"notes": ["Part of La 5d lies far down, among the s bands, which pull its lower mark down to −9.9 eV, and can pull its centre too, which comes out at −3.29 eV, so neither is given as a value.", "Part of C 2p lies far down, among the s bands, which pull its lower mark down to −7.0 eV, so that isn't given as a value."]}, "run_times": {"this_property": ["Our DFT code, r²SCAN+rVV10 single point with density of states (32 atoms, 36 k-points, 168-point k-mesh for the density of states): 8.9 min on 16 vCPUs (AMD EPYC)."]}}